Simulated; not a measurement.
{"title": "Ta dissolved in Mo₃Al", "series": ["Guests in Mo₃Al, on the Al site", "Guests in Mo₃Al, on the Mo site", "Ta in intermetallic compounds, on a host atom's site"], "method": "Plane-wave PAW DFT in our DFT code, in a neutral periodic cell of the ideal crystal, of fixed size, at 0 K, with no zero-point energy or spin–orbit coupling. The learned potential PET-MAD-S 1.6 proposed starting structures, and gives none of the values. r²SCAN relaxed them with quicker settings: a 2×2×2 k-mesh, a smearing of 0.2 eV, coarser grids, larger cores for a host's late metals, and plane waves that fade out around 390 eV. r²SCAN's energies are single points at those structures, on a 5×5×5 mesh (interpolated from a coarser one) with that cutoff at 450 eV and a search for lower electronic and magnetic states, and are extrapolated from a smearing of 0.1 eV to none. PBEsol, RPBE and optB86b-vdW gave single points on the coarse mesh, with spin only where r²SCAN has moments and with those structures stretched to each one's own lattice, and take r²SCAN's correction for the mesh. Tantalum has 13 valence electrons.", "definitions": "A solution energy is that of putting one guest atom in the crystal, and is positive where that costs energy. The guest comes from body-centred cubic Ta. A removed host atom goes to a reservoir at either of two limits. Each is where the host meets that pure element (body-centred cubic Mo; face-centred cubic Al) or, if that comes first, where the other element's vacancies cost nothing. Each method has its own limits, which are named as in r²SCAN. These are outer bounds, which ignore antisites, the host's other compounds and any that the guest would form. A relaxation volume is by how much the defect would swell a free crystal, from the cell's pressure. The strain energy is roughly what that swelling would take off the solution energy, and hasn't been taken off. A route's highest saddle includes the making of any vacancy, and so is its activation energy in equilibrium, along its easiest direction. Routes and sites that aren't listed aren't compared, and may be lower.", "known_errors": "These solution energies haven't been checked against measurements. In compounds, activation energies were on average 51% off the measured ones, and 9 of 10 were too high. That misses our mark for the values. In tests, a final mesh 1.6 times as dense moved 9 solution energies by 0.03 eV on average (0.9% of their size, and 0.06 eV at most). Cells of twice the size moved 15 solution energies by 0.05 eV on average (1.4% of their size, and 0.19 eV at most). VASP in our DFT code's place moved 9 solution energies by 0.01 eV on average (0.3% of their size, and 0.03 eV at most).", "doubts": ["Some of these results are doubtful; see the notes after them."], "host": {"name": "Mo₃Al", "structure": "Cr₃Si type (A15)", "space_group": "Pm-3n (223)", "r²SCAN lattice constants, Å": [4.947, 4.947, 4.947], "r²SCAN bulk modulus, GPa": 235, "supercell": "128 sites, at least 13.99 Å from their images", "formation energy, eV per atom": {"r²SCAN": -0.26, "PBEsol": -0.24, "RPBE": -0.23, "optB86b-vdW": -0.23}, "r²SCAN mean Bader charges, e": {"Mo": -0.39, "Al": 1.18}, "r²SCAN chemical potentials, in eV from the pure elements'": {"Mo-rich": {"Mo": 0.0, "Al": -1.03}, "Al-rich": {"Mo": -0.34, "Al": 0.0}}}, "sites": {"on the Mo site": {"solution energy, eV": {"against pure Mo": {"r²SCAN": -0.16, "PBEsol": -0.1, "RPBE": -0.1, "optB86b-vdW": -0.1}, "Mo-rich": {"r²SCAN": -0.16, "PBEsol": -0.1, "RPBE": -0.1, "optB86b-vdW": -0.1}, "Al-rich": {"r²SCAN": -0.5, "PBEsol": -0.42, "RPBE": -0.41, "optB86b-vdW": -0.4}}, "agreement": "r²SCAN, PBEsol, RPBE and optB86b-vdW put its value against pure Mo from -0.16 to -0.10 eV, a spread of 38% of r²SCAN's value.", "in r²SCAN": {"guest's nearest atoms' distances, Å": {"Mo": [2.51, 2.51, 3.03, 3.03, 3.03, 3.03, 3.03, 3.03, 3.03, 3.03], "Al": [2.78, 2.78, 2.78, 2.78]}, "guest's Bader charge, e": 0.36, "guest's Bader volume, Å³": 15.9, "guest's moment, μB": 0.0, "relaxation volume, Å³": 2.6, "those distances in the perfect crystal, Å": {"Mo": [2.47, 2.47, 3.03, 3.03, 3.03, 3.03, 3.03, 3.03, 3.03, 3.03], "Al": [2.77, 2.77, 2.77, 2.77]}, "guest's distance from the site, Å": 0.0, "largest move of a host atom, Å": 0.03, "strain energy of the fixed cell, eV": 0.0, "atoms around the guest (x y z from it, Å)": "Mo 2.51 0.00 0.00; Mo -2.51 0.00 0.00; Al 1.25 -2.49 0.00; Al -1.25 0.00 2.49; Al -1.25 0.00 -2.49; Al 1.25 2.49 0.00; Mo -1.24 -2.48 1.24; Mo 1.24 1.24 -2.47; Mo 1.24 -1.24 2.48; Mo 1.24 -1.24 -2.48; Mo -1.24 -2.48 -1.24; Mo -1.24 2.48 -1.24; Mo 1.24 1.24 2.48; Mo -1.24 2.48 1.24"}}, "on the Al site": {"solution energy, eV": {"against pure Al": {"r²SCAN": 1.45, "PBEsol": 1.38, "RPBE": 1.29, "optB86b-vdW": 1.32}, "Mo-rich": {"r²SCAN": 0.42, "PBEsol": 0.43, "RPBE": 0.37, "optB86b-vdW": 0.41}, "Al-rich": {"r²SCAN": 1.45, "PBEsol": 1.38, "RPBE": 1.29, "optB86b-vdW": 1.32}}, "agreement": "r²SCAN, PBEsol, RPBE and optB86b-vdW put its value against pure Al from 1.29 to 1.45 eV, a spread of 11% of r²SCAN's value.", "in r²SCAN": {"guest's nearest atoms' distances, Å": {"Mo": [2.8, 2.8, 2.8, 2.8, 2.8, 2.8, 2.8, 2.8, 2.8, 2.8, 2.8, 2.8]}, "guest's Bader charge, e": 0.58, "guest's Bader volume, Å³": 14.6, "guest's moment, μB": 0.0, "relaxation volume, Å³": 5.9, "those distances in the perfect crystal, Å": {"Mo": [2.77, 2.77, 2.77, 2.77, 2.77, 2.77, 2.77, 2.77, 2.77, 2.77, 2.77, 2.77]}, "guest's distance from the site, Å": 0.0, "largest move of a host atom, Å": 0.04, "strain energy of the fixed cell, eV": 0.01, "atoms around the guest (x y z from it, Å)": "Mo 0.00 -2.51 1.24; Mo 2.51 -1.24 0.00; Mo 0.00 2.51 -1.24; Mo -1.24 0.00 2.51; Mo -2.51 -1.23 0.00; Mo 1.24 0.00 -2.51; Mo -2.51 1.24 0.00; Mo 0.00 -2.51 -1.24; Mo 1.24 0.00 2.51; Mo 2.51 1.24 0.00; Mo -1.24 0.00 -2.51; Mo 0.00 2.51 1.24"}}}, "compared": {"Mo-rich": {"lowest of these sites": {"r²SCAN": "Mo site", "PBEsol": "Mo site", "RPBE": "Mo site", "optB86b-vdW": "Mo site"}, "each route's highest saddle over the guest on its lowest site, eV": {"by Mo vacancies": {"r²SCAN": 6.91, "PBEsol": 6.88, "RPBE": 6.35, "optB86b-vdW": 6.6}}}, "Al-rich": {"lowest of these sites": {"r²SCAN": "Mo site", "PBEsol": "Mo site", "RPBE": "Mo site", "optB86b-vdW": "Mo site"}, "each route's highest saddle over the guest on its lowest site, eV": {"by Mo vacancies": {"r²SCAN": 6.57, "PBEsol": 6.56, "RPBE": 6.04, "optB86b-vdW": 6.3}}}}, "notes_on_the_results": {"doubts": ["The route by Mo vacancies has doubts, which its own record lists."]}, "run_times": ["r²SCAN relaxation of the perfect supercell, in our DFT code (128 atoms): 73 s on 16 vCPUs (AMD EPYC).", "r²SCAN single points at the full cutoff, on the fine mesh with a search for lower electronic states, and on the coarse mesh, in our DFT code, 3 runs (128 atoms): 38 to 44 s each on one H100.", "single points in PBEsol, RPBE, optB86b-vdW, in our DFT code, 3 runs (128 atoms): 12 to 15 s each on one H100.", "relaxations of a reference crystal or molecule in each functional, in our DFT code, 8 runs (1 to 8 atoms): 5 to 21 s each on 8 vCPUs (AMD EPYC).", "a search for single sites' forms with the learned potential PET-MAD-S 1.6, which only proposes structures, 2 runs (128 atoms): 96 to 105 s each on 4 vCPUs (AMD EPYC).", "r²SCAN relaxations of one site, in our DFT code, 2 runs (128 atoms): 245 to 251 s each on 8 vCPUs (AMD EPYC)."]}